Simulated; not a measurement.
{"fragment": "SiHCl2", "formula": "SiHCl2", "covered_by": "F*, 18 in the cell, or 14.5 a nm²", "face": "tetragonal MoSi₂(112)", "about": "Part of a network of reactions for the thermal atomic layer deposition of MoSi2 on itself. The slab was cut from the crystal at rev-vdW-DF2's lattice (a = 3.215, c = 7.867 Å), and is 8.3 Å thick, with its lowest 57% of atoms held and Si outermost. In rev-vdW-DF2 it had the lowest surface energy of 19 endings of 9 low-index faces that aren't polar, each in its smallest cell, at chemical potentials midway between those of the film's equilibria with its two neighbouring solids. In rev-vdW-DF2's tests of this slab with Cl, CO and an adatom, a finer k-mesh than the energies' moved an energy of adsorption by up to 0.02 eV (1.8%), a wider cell (where the site was the same) by 0.03 eV (2.3%), and more held layers by 0.09 eV (7.4%), where the percentages are of those energies' mean size. Its outer atoms shift off their symmetric places, in patterns that lie within 0.02 eV a cell of one another. The film is taken to be this form of the crystal, though it may grow in another, or be amorphous.", "method": "Plane-wave PAW DFT in our DFT code. rev-vdW-DF2 made the structures and vibrations, from starts that learned potentials proposed, and r²SCAN+rVV10, optB88-vdW and RPBE are single points on those structures. optB88-vdW is close kin to rev-vdW-DF2, so their agreement shows little. RPBE has no dispersion, so it binds large fragments too weakly, to the slab and to each other. A star marks what is adsorbed. Energies are electronic, with no zero-point energy unless they say so. PET-MAD ran with D3 dispersion. The slab is Mo24Si60, with its lowest 48 atoms held, in a cell of 1.24 nm² by 25 Å, with a dipole correction. Its k-mesh is 2×2 shifted for structures and 3×3 for energies, which are extrapolated from a Gaussian smearing of 0.2 eV. Each energy had a search for lower electronic states. rev-vdW-DF2's also tested for a magnet, and the other methods have spin only where it found one. In a bond or a structure the slab's atoms are marked (s) and the layer's (l), and z is from the slab's highest atom under the layer alone. Atoms count as bonded within 1.22 times the sum of their covalent radii plus 0.1 Å, and hollows of different stacking aren't told apart. Wavenumbers are with the slab held still, so by the reduced mass the stretch of a bond to one of its atoms is too low, by up to about half where that atom is much the lighter. The layer is held still too, so the stretch of a heavy atom's bond to one of its light atoms can be several times too low. The layer's copies are spectators, and whatever the equation names is added to them. Every structure has that same count, which stay whole on the slab but are arranged anew, and its energy is taken against the layer alone, as its own search arranged it, which needn't be the lowest way. What is added can squeeze the spectators into the rest of a small cell, which can cost more than on a wide face at this coverage. Only a metal atom that is added, bare or in a complex, may bond to spectators, and not if one of its ligands is their like. Any other bond to one counts as another species, and so as another step. Whether such a layer would form, or last at a process's temperature, isn't tested here.", "the_layer_alone_in_rev-vdW-DF2": {"copies_by_their_bonds": {"F to 1 Si": 13, "F to 1 Mo and 1 Si": 3, "F to 2 Si": 2}, "it_rebuilds_the_face": "It moves atoms of the slab by up to about 1.5 Å."}, "known_errors": ["Against 9 binding energies of H, O and small molecules on Ru, Rh and Ir, derived from measurements, the mean absolute error was 0.33 eV (29% of the mean size) in rev-vdW-DF2, 0.49 (43%) in r²SCAN+rVV10, 0.33 (29%) in optB88-vdW and 0.29 (25%) in RPBE. In rev-vdW-DF2, all of them were too strong. RPBE's error is mostly that of NH₃ and two alkanes, which it binds too weakly or not at all. In rev-vdW-DF2, 7 differences between them of over 0.2 eV (0.61 on average) were 25% off, and 100% had the right sign. So rev-vdW-DF2 missed our pass mark (0.2 eV and 25%, with differences under 50% off and 85% right in sign). Trends between faces are barely tested. No measured case had a halogen, a precursor or a large ligand, or was on Mo or a compound.", "That check is of clean faces. Among spectators only two values were checked, water's binding among O on Ru and CO's barrier to burning among O on Rh (with 0.44 of a layer, against the measured 0.5), and the mean absolute error was 0.18 eV (20% of the mean size) in rev-vdW-DF2, 0.33 (37%) in r²SCAN+rVV10, 0.18 (21%) in optB88-vdW and 0.27 (30%) in RPBE. These are too few for a pass.", "A lower arrangement may exist. A fragment that is no step's reactant has seldom had such a start.", "Of 161 random states and tops on covered faces, a search twice as long from another seed found one lower by over 0.1 eV for 29 (18%), by 1.12 eV at most, and only a higher one for 25. It found one for 1 of the 2 that had none.", "In 14 random cases with no spin in the narrower cells, VASP's r²SCAN+rVV10 gave the saddles' heights over their two ends within 0.008 eV of this program's on average (1.0% of their mean size), and 0.04 eV at worst."], "search": "The learned potential PET-MAD relaxed 124 starts, and then 96 changes to the lowest. Some were set aside, as one of the slab's atoms left its site (34 starts); it bonded to a spectator (19 starts); a spectator rose out of contact with the slab (9 starts); it broke up (1 start). Another learned potential relaxed the lowest again. DFT relaxed 4 of the proposed structures.", "reaction": "2 HCl(g) + SiH4(g) → SiHCl2* + 2.5 H2(g)", "its_energy_eV": {"covered": {"rev-vdW-DF2": -1.37, "r²SCAN+rVV10": -1.61, "optB88-vdW": -1.54, "RPBE": -0.12, "range": "1.49 eV, 128% of their mean size (0.24 eV without RPBE)", "signs": "agree"}, "clean": {"rev-vdW-DF2": -2.61, "r²SCAN+rVV10": -2.74, "optB88-vdW": -2.72, "RPBE": -1.91}}, "rise_from_the_clean_face_eV": {"rev-vdW-DF2": 1.24, "r²SCAN+rVV10": 1.13, "optB88-vdW": 1.19, "RPBE": 1.79, "range": "0.66 eV, 49% of their mean size (0.11 eV without RPBE)", "signs": "agree"}, "in_rev-vdW-DF2": {"bonded": "Si to 1 Si", "bonded_on_the_clean_face": "Si to 1 Si", "bonds_to_the_slab_Å": {"Si2–Si(s)": [2.42]}, "own_bonds_Å": {"Cl1–Si2": 2.05, "Si2–H3": 1.49, "Si2–Cl4": 2.05}, "bader_charge_e": 0.15, "bader_charges_e": {"Cl1": -0.7, "Si2": 2.15, "H3": -0.6, "Cl4": -0.7}, "work_function_eV": {"the_layer_alone": 6.87, "with_it": 6.53}, "wavenumbers_cm-1": "58 60 89 99 110 199 273 506 562 704 767 2169", "to_the_nearest_spectators_Å": ["H3–F(l) 2.95", "Cl4–F(l) 3.03", "Cl1–F(l) 3.09"], "structure_Å": "Cl1 0.00 0.00 2.74; Si2 1.53 1.04 1.87; H3 1.43 2.46 2.30; Cl4 3.31 0.25 2.50; Si(s) 1.50 1.03 -0.55; F(l) 2.54 4.90 1.08; F(l) 4.43 -2.11 0.96; F(l) -1.99 1.15 0.67"}, "doubts": ["Some of these results are doubtful; see the notes after them."], "notes_on_the_results": {"doubts": ["SiHCl2*, with the layer, moves an atom of the slab by about 1.69 Å, so it doesn't simply lie on the face as that was cut.", "In rev-vdW-DF2 2 of 4 starts of SiHCl2* didn't stay as they were. The lowest of those moved an atom of the surface by 2.2 Å, 0.09 eV above the given state.", "In rev-vdW-DF2 1 of 5 starts of SiHCl2* on the clean face didn't stay as they were. The lowest of those became SiHCl* + Cl*, 0.03 eV below the given state, which may be short-lived."]}, "run_times": ["a search for a fragment's layers with the learned potential PET-MAD (113 atoms): 2,383 s on 16 vCPUs (AMD EPYC).", "anneals by molecular dynamics, and relaxations with a learned potential, and not DFT (102 atoms): 85 s on one shared H100.", "relaxations with a learned potential, and not DFT, 2 runs (102 to 106 atoms): 1 to 3 s each on one shared H100.", "rev-vdW-DF2 relaxation of a slab in our DFT code, 9 runs (102 to 106 atoms): 80 to 324 s each on 16 vCPUs (AMD EPYC, Intel Xeon).", "rev-vdW-DF2 single point on a slab in our DFT code, with a search for lower electronic states, 3 runs (102 to 106 atoms): 19 to 201 s each on 16 vCPUs (AMD EPYC).", "a search for a fragment's poses with the learned potential PET-MAD (88 atoms): 485 s on 16 vCPUs (AMD EPYC).", "a search for a fragment's poses among spectators with the learned potential PET-MAD (106 atoms): 2,109 s on 16 vCPUs (Intel Xeon).", "r²SCAN+rVV10 single point on a slab in our DFT code, with a search for lower electronic states, 2 runs (102 to 106 atoms): 132 to 152 s each on 16 vCPUs (AMD EPYC).", "optB88-vdW single point on a slab in our DFT code, with a search for lower electronic states, 2 runs (102 to 106 atoms): 37 to 45 s each on 16 vCPUs (AMD EPYC).", "RPBE single point on a slab in our DFT code, with a search for lower electronic states, 2 runs (102 to 106 atoms): 23 to 44 s each on 16 vCPUs (AMD EPYC).", "rev-vdW-DF2 force constants of an adsorbate by finite differences in our DFT code (106 atoms): 555 s on 16 vCPUs (Intel Xeon)."]}